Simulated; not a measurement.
{"title": "A matched pair for the selective deposition of GeSn: SnCl₄, with no inhibitor, on H-terminated Si(110) and on SiO₂", "precursor": "SnCl₄ [tin tetrachloride]", "series": ["Selective deposition: SnCl₄ [tin tetrachloride], with no inhibitor, on two surfaces. The first is each member in turn, and the second is amorphous SiO₂ with 4.1 OH per nm²", "Selective deposition: each precursor, with no inhibitor, on two surfaces. The first is Si(110), with one H on each top Si atom, and the second is amorphous SiO₂ with 4.1 OH per nm²"], "method": "Plane-wave PAW DFT, on periodic slabs. Learned potentials quenched any glass and proposed the poses and paths, and r²SCAN+rVV10 refined the lowest, so it gives the structures, bond lengths and charges. The other functionals' energies are single points on those structures, with hybrids only where the slab has a gap. A lower pose or path may exist, and only a few sorts of first reaction were searched.", "known_errors": "Such calculations failed our test of whether they predict a measured selectivity. A kinetic rule, which we fixed beforehand, turned their energies into a call of growth on one surface, on the other, or with no selectivity. It was right for 22 of 50 published cases (44%), where always saying “no selectivity” is right for 25. Of the 25 selective cases it got 6 and had 3 backwards, and it called 9 of the other 25 selective. Where all the functionals agreed it was right for 19 of 38. On 24 further cases it got 11, as does that same guess. This tests the slabs, the energies and that rule together, and says nothing of any one energy's accuracy. The simpler comparisons of rates that are given here weren't tested themselves, and neither they nor the methods' agreement should be read as a forecast of whether or where a film grows. Each surface is one small, ideal patch, which is taken to stay as it is. A rate is that of the most reactive site that was found, however scarce, so a face with few such sites can seem as reactive as one with many. Steps, grain boundaries, dirt, later reactions, the precursor's decomposition in the gas and the growth of nuclei are left out, so a ratio of first steps' rates isn't a film's selectivity. This method's transition states missed our check against measurements: r²SCAN+rVV10 put 18 of 19, mostly of small molecules on silicon and metals, lower against the gas than experiments do, and was off by 0.38 eV on average (76% of their mean size, or 3.7 decades in a rate at 250 °C), and rev-vdW-DF2 by 0.30 eV (59%). A second check judged r²SCAN+rVV10's mean errors by pass marks that we fixed beforehand. Its measurements are mostly of small molecules, and its desorptions mostly of weakly bound ones, near 200 K. The 55 free-energy barriers to desorption from metals were 22% off, mostly too high, which passes, but is no better than guessing one value for all (rev-vdW-DF2 was 30% off, mostly too low, and misses). Without Au and Ag r²SCAN+rVV10's error is 32%, which would miss. The 31 on bare oxides and graphite were 18% off, which passes (rev-vdW-DF2 was 29% off, and misses). The 20 prefactors of desorption were 1.5 decades off, mostly too high, which only just passes, but is no better than guessing one value for all. The 16 free-energy barriers to a first reaction on metals were 26% off, mostly too low, which misses (rev-vdW-DF2 was 26% off, mostly too low, and misses). The 14 free-energy barriers to a layer's decomposition on metals were 51% off, mostly too high, which misses, and is no better than guessing one value for all (rev-vdW-DF2 was 50% off, and misses). The worst was four times too high, in a perfect layer that left its fragments no free site, and 3 more layers gave no value. The 10 chances that a precursor reacts at a collision were 4.2 decades off, too high in 8, which misses, and is no better than guessing one value for all (rev-vdW-DF2 was 4.0 decades off, too high in 8, and misses). About half of those references are our estimates from the dose that saturates a face, whereas the calculation is for its best site. The 12 chances that H₂ or CH₄ reacts at a collision with a metal were 1.6 decades off, too high in 12, which passes (rev-vdW-DF2 was 1.0 decades off, too high in 10, and passes). The 43 full layers' densities were 27% off, which misses. On metals the outcome was right for 42 of 43 molecules that react on heating, and 18 of 27 that leave whole, which misses. Another 5 of its slowest cases hadn't ended. No rate was checked for a precursor of Mo, Ru or Hf, on a native oxide, or for any precursor on a layer. The SiO₂ slab isn't in its lowest form. The values here count from the slab as it was prepared, unless they say otherwise.", "definitions": "Energies are electronic ones, in eV, with no zero-point term. A binding energy, a top and a reaction energy count from the surface and the molecule apart, and are negative where they lie lower. A reaction's top is its highest saddle, or what stands in for one, and its products may lie higher still. Its barrier is that top above the whole molecule's bound state, as it's given. No barrier was searched between that state and the gas or a path's start, so the desorption barrier is taken as the binding's size. A reaction's values are those of the site where its path was followed, and its product may lie lower at another. A table of the fastest reaction's rates takes each method's own fastest at each temperature. A star marks what is bound to the surface, and ·H a molecule or ligand that has taken up a hydrogen.", "rates": {"about": "Rates are by transition-state theory, from each named method's energies on r²SCAN+rVV10's structures, with a value for each temperature. The spread is the range of the methods' logarithms. rev-vdW-DF2 and optB88-vdW are close kin, so their agreement shows little. Gases are ideal, with their translation, rigid rotation, symmetry number and spin. Calculated vibrations are r²SCAN+rVV10's harmonic ones, of the whole molecule and of the surface's light atoms that it engages. A small imaginary one counts as real, and any under 50 cm⁻¹ is raised to that. Estimated vibrations come from a rule of ours, which turns a gas's rigid motions into soft vibrations and is fitted to calculated ones, so their prefactors are only typical ones. On 919 calculated states, most of them outside that fit, it misses the free energy's thermal part by 12% on average (about 13-fold in a rate at 280 °C), and by far more with bulky ligands, so it's shifted to match a like calculated state where there is one. Every site is taken to cover 0.2 nm², to match the calculated one, to ignore its neighbours and to trap each molecule that strikes it while it's empty. Desorption follows from that by detailed balance. “At once” marks a constant over kT/h, about 10¹³ s⁻¹, where this theory fails and no spread is given. A reaction's rate is how fast an unreacted site is converted for good, if that were its only reaction. A product can fall back until its by-product leaves, or until a further step uses it up, which is assumed to take a second. Only the time that a site spends unreacted is counted, so a rate can exceed that step's. The rate includes the wait for a molecule, so it can't exceed the collisions, and methods that all reach that limit may still differ on the barrier. Tunnelling, other conformers and a weakly bound molecule's free gliding are left out, so the spread isn't the whole error. These are single steps on an ideal face, and not rates of growth.", "celsius": [250, 400, 550], "pressures_Pa": {"precursor": 10}}, "surfaces": {"H-terminated Si(110)": {"is": "Si(110), with one H on each top Si atom", "slab's_band_edges_from_the_vacuum_eV": {"r²SCAN+rVV10": {"highest_filled": -5.3, "lowest_empty": -3.23}, "HSE06-D3(BJ)": {"highest_filled": -5.52, "lowest_empty": -3.02}}}, "SiO₂": {"is": "amorphous SiO₂ with 4.1 OH per nm²", "note": "This is one patch of 1.5 nm² of one glass, whose sites differ from each other and from other patches'. It has strained small rings, and hollows about 5 Å deep.", "slab's_band_edges_from_the_vacuum_eV": {"r²SCAN+rVV10": {"highest_filled": -8.15, "lowest_empty": -1.93}, "HSE06-D3(BJ)": {"highest_filled": -9.09, "lowest_empty": -1.75}}}}, "precursor_on_the_clean_surfaces": {"H-terminated Si(110)": {"cell": "1.25 nm², 84 atoms before the gas, 2×2 k-points and 510 eV", "whole_molecule": {"held_by": "no bond or hydrogen bond, going by distances", "shortest_distances_Å": {"its Sn to the face's H": 3.23}, "binding_energy_eV": {"r²SCAN+rVV10": -0.35, "rev-vdW-DF2": -0.34, "optB88-vdW": -0.48, "HSE06-D3(BJ)": -0.49, "ωB97M-V": -0.43, "spread": "0.15 eV (43%)"}, "vibrations": "calculated", "desorption": {"log10_rate_constant_per_second": {"r²SCAN+rVV10": ["at once", "at once", "at once"], "rev-vdW-DF2": ["at once", "at once", "at once"], "optB88-vdW": [12.5, "at once", "at once"], "HSE06-D3(BJ)": [12.4, "at once", "at once"], "ωB97M-V": [13.0, "at once", "at once"]}}}, "fastest_reaction_by_r²SCAN+rVV10_at_400_C": {"equation": "Si–H* + SnCl₄ → Si–Cl* + SnHCl₃", "sort": "a swap of its Cl for the hydrogen of the face's Si–H", "lengths_at_its_top_Å": {"Si–H, parting": 1.91, "Si–Cl, forming": 2.53, "Sn–H, forming": 1.86}, "barrier_eV": {"r²SCAN+rVV10": 1.39, "rev-vdW-DF2": 1.26, "optB88-vdW": 1.28, "HSE06-D3(BJ)": 1.4, "spread": "0.14 eV (10%)"}, "top_eV": {"r²SCAN+rVV10": 1.04, "rev-vdW-DF2": 0.92, "optB88-vdW": 0.8, "HSE06-D3(BJ)": 0.91, "spread": "0.24 eV (23%)"}, "reaction_energy_with_the_by_product_in_the_gas_eV": {"r²SCAN+rVV10": -0.18, "rev-vdW-DF2": -0.22, "optB88-vdW": -0.23, "HSE06-D3(BJ)": -0.25, "spread": "0.07 eV (39%)"}, "desorption_barrier_of_the_by_product_eV": {"r²SCAN+rVV10": 0.27, "rev-vdW-DF2": 0.25, "optB88-vdW": 0.37, "HSE06-D3(BJ)": 0.39, "spread": "0.14 eV (52%)"}, "vibrations": "calculated", "log10_prefactor_per_second_at_400_C": 12.2}, "log10_rate_of_the_fastest_reaction_per_site_per_second": {"r²SCAN+rVV10": [-10.3, -7.9, -6.4], "rev-vdW-DF2": [-9.2, -7.1, -5.7], "optB88-vdW": [-8.0, -6.2, -5.0], "HSE06-D3(BJ)": [-9.0, -7.0, -5.6], "spread": [2.3, 1.7, 1.4]}, "other_reactions": [{"equation": "Si–H* + SnCl₄ → Si–SnCl₃* + HCl", "r²SCAN+rVV10": {"top_eV": 1.49, "reaction_energy_with_the_by_product_in_the_gas_eV": -0.03}}, {"equation": "SnCl₄ → SnCl₃* + Cl*, opening one of the face's Si–Si bonds", "no_result": "DFT followed it, but its top, its product or its rate was unsound, so its values are left out. As calculated it wasn't clearly faster than those that are given, though it might be."}]}, "SiO₂": {"cell": "1.45 nm², 101 atoms before the gas, 1×1 k-points and 540 eV", "whole_molecule": {"held_by": "1 hydrogen bond between its Cl and the face's H", "shortest_distances_Å": {"its Cl to the face's H": 2.41}, "bader_charge_of_the_bound_molecule_e": 0.02, "binding_energy_eV": {"r²SCAN+rVV10": -0.7, "rev-vdW-DF2": -0.6, "optB88-vdW": -0.87, "HSE06-D3(BJ)": -0.83, "ωB97M-V": -0.75, "spread": "0.27 eV (39%)"}, "vibrations": "calculated", "desorption": {"log10_prefactor_per_second_at_400_C": 15.9, "log10_rate_constant_per_second": {"r²SCAN+rVV10": [10.5, 11.8, 12.5], "rev-vdW-DF2": [11.5, 12.5, 13.1], "optB88-vdW": [8.9, 10.5, 11.5], "HSE06-D3(BJ)": [9.3, 10.8, 11.7], "ωB97M-V": [10.1, 11.5, 12.2], "spread": [2.6, 2.0, 1.6]}}}, "fastest_reaction_by_r²SCAN+rVV10_at_400_C": {"equation": "O–H* + SnCl₄ → O–SnCl₃* + HCl", "sort": "exchange of its Cl with the face's O–H", "lengths_at_its_top_Å": {"O–H, parting": 1.21, "H–Cl, forming": 1.56, "Sn–O, forming": 1.98}, "barrier_eV": {"r²SCAN+rVV10": 0.72, "rev-vdW-DF2": 0.76, "optB88-vdW": 0.89, "HSE06-D3(BJ)": 0.88, "ωB97M-V": 0.91, "spread": "0.19 eV (26%)"}, "top_eV": {"r²SCAN+rVV10": 0.02, "rev-vdW-DF2": 0.15, "optB88-vdW": 0.02, "HSE06-D3(BJ)": 0.05, "ωB97M-V": 0.17, "spread": "0.15 eV"}, "reaction_energy_with_the_by_product_in_the_gas_eV": {"r²SCAN+rVV10": 0.31, "rev-vdW-DF2": 0.33, "optB88-vdW": 0.17, "HSE06-D3(BJ)": 0.22, "ωB97M-V": 0.25, "spread": "0.16 eV (52%)"}, "the_same_with_the_product_settled_to_a_lower_form_which_the_rates_do_not_use_eV": {"r²SCAN+rVV10": 0.16, "rev-vdW-DF2": 0.34, "optB88-vdW": 0.2, "HSE06-D3(BJ)": 0.22, "ωB97M-V": 0.13, "spread": "0.21 eV (131%)"}, "desorption_barrier_of_the_by_product_eV": {"r²SCAN+rVV10": 0.36, "rev-vdW-DF2": 0.28, "optB88-vdW": 0.3, "HSE06-D3(BJ)": 0.31, "ωB97M-V": 0.28, "spread": "0.08 eV (22%)"}, "vibrations": "calculated", "log10_prefactor_per_second_at_400_C": 11.8, "notes_on_the_results": {"doubts": ["A path with a saddle 0.21 eV lower was passed over, for its poorer product or its other stages."]}}, "log10_rate_of_the_fastest_reaction_per_site_per_second": {"r²SCAN+rVV10": [-0.1, -0.2, -0.2], "rev-vdW-DF2": [-1.4, -1.1, -1.0], "optB88-vdW": [-0.1, -0.2, -0.1], "HSE06-D3(BJ)": [-0.4, -0.4, -0.3], "ωB97M-V": [-1.5, -1.3, -1.1], "spread": [1.4, 1.1, 1.0]}}}, "comparison": {"about": "These are calculated steps on ideal slabs, and no forecast of whether or where a film grows, even where the methods agree. A rule that we built on such steps called 22 of 50 published cases of selective deposition rightly (44%), where always saying “no selectivity” gets 25. What follows comes from the same states as the rates above. The precursor's uptake is how often an empty site gains it for at least a second. Where the bound molecule stays that long, every collision is assumed to count, less any that a calculated saddle before that state turns back. Otherwise it's the collisions times the chance of its likeliest reaction that leaves its central atom there. It has a range where a product can fall back or carry that atom off, or where the whole molecule, if it ignored its neighbours, would fill most sites but leaves within a second, as the further step that uses that state up takes a second or no time. Where r²SCAN+rVV10 has a by-product leave within that second, its calculated exit is the further step, and gives no range.", "log10_of_the_precursor's_uptake_on_H-terminated Si(110)_over_that_on_SiO₂": {"r²SCAN+rVV10": ["-14.4 to -10.1", "-11.1 to -7.8", "-9.0 to -6.2"], "rev-vdW-DF2": ["-12.0 to -7.8", "-9.2 to -5.9", "-7.4 to -4.7"], "optB88-vdW": ["-12.6 to -7.9", "-9.6 to -6.0", "-7.8 to -4.8"], "HSE06-D3(BJ)": ["-12.9 to -8.6", "-9.9 to -6.6", "-8.0 to -5.3"], "spread": [2.4, 1.9, 1.6]}, "at_400_C": "By r²SCAN+rVV10, on H-terminated Si(110) the precursor is taken up by reacting (Si–H* + SnCl₄ → Si–SnCl₃* + HCl), at under 10^-10 s⁻¹, or at about 10^-8 s⁻¹ if the product of another path (Si–H* + SnCl₄ → Si–Cl* + SnHCl₃), which can fall back or desorb, is used up at once. On H-terminated Si(110) every H is taken to stay, but some may leave as H₂ at this temperature, and the uptake at the freed atoms, which is left out, could be far faster and so overturn any lead of the other face's. On SiO₂ the precursor is taken up by reacting (O–H* + SnCl₄ → O–SnCl₃* + HCl), at about 10^0 s⁻¹. On SiO₂ that reaction may have an easier way than the one that is given, so the rate may be too low. Its calculated uptake is at least tenfold faster on SiO₂ by all 4 methods."}, "run_times": {"about": "Measured hours of all the calculations that this pair draws on, most of which other records share. A card is a GPU.", "programs": ["dft", "dft", "PET-MAD-S 1.6.0", "simple-dftd3 1.7"], "r²SCAN+rVV10": {"core_hours": 118.67}, "rev-vdW-DF2": {"core_hours": 6.85}, "optB88-vdW": {"core_hours": 8.5}, "HSE06-D3(BJ)": {"core_hours": 33.38}, "ωB97M-V": {"core_hours": 63.35, "card_hours": 0.01}, "searches, and other runs": {"core_hours": 86.42, "card_hours": 0.08}}}